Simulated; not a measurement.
{"formula": "SrAgGa2Si", "space_group": "Imm2", "property": "electric field gradients and quadrupole couplings", "method": {"name": "r²SCAN", "program": "dft", "known_error": "In our tests on 74 crystals, 83 quadrupole couplings of various elements lay typically 10% from the measured ones, and within 25% four times in five, though small ones can be far off."}, "notes": ["The gradients are for atoms at rest. Vzz is the tensor's principal value of largest size. A coupling is the size of eQVzz/h, for the isotope's tabulated quadrupole moment Q (Stone, IAEA, INDC(NDS)-0833, 2021). A site's number counts its element's sites in the structure's order."], "caution": "Some of these results are doubtful; see the notes after them.", "values": {"sites": {"Sr": {"Vzz_1e21_V_per_m2": 1.88, "asymmetry": 0.1, "isotope": "87Sr", "quadrupole_coupling_size_MHz": 13.9, "highest_NQR_line_MHz": 2.31}, "Ag": {"Vzz_1e21_V_per_m2": -6.28, "asymmetry": 0.71}, "Ga1": {"Vzz_1e21_V_per_m2": 1.95, "asymmetry": 0.34, "Vzz_axis": "along b", "isotope": "69Ga", "quadrupole_coupling_size_MHz": 8.05, "highest_NQR_line_MHz": 4.1}, "Ga2": {"Vzz_1e21_V_per_m2": -5.28, "asymmetry": 0.02, "Vzz_axis": "along c", "isotope": "69Ga", "quadrupole_coupling_size_MHz": 21.8, "highest_NQR_line_MHz": 10.9}, "Si": {"Vzz_1e21_V_per_m2": -1.76, "asymmetry": 0.08}}}, "structure": {"cell": {"a": 4.286, "b": 4.421, "c": 10.811}, "sites": [["Sr", "2a", 0, 0, 0], ["Ag", "2b", 0, 0.5, 0.256], ["Ga", "2a", 0, 0, 0.613], ["Ga", "2b", 0, 0.5, 0.748], ["Si", "2a", 0, 0, 0.3847]], "relaxed_in": "r²SCAN", "starting_structure": "a calculated one from the Alexandria database"}, "ground_state": {"method": "r²SCAN", "program": "dft", "energy_above_hull_meV_per_atom": 22, "magnetic_order": "none"}, "notes_on_the_results": {"notes": ["By Löwdin's projections, Ga1's p orbital along the axis of Vzz holds 0.75 electrons, and the two across it 0.82 each on average; Ga2's p orbital along the axis of Vzz holds 0.78 electrons, and the two across it 0.70 each on average. These counts move charge from anions to cations, so they compare only between sites with like neighbours, and to about 0.03 electron. In our tests an imbalance of under 0.2 electron followed the gradient poorly.", "At Sr, Ag and Si, a coarser mesh of k-points may change the gradient by up to a quarter, or by 0.04 × 10²¹ V/m² where it is small."]}, "run_times": {"this_property": ["r²SCAN single point with electric field gradients (5 atoms, 3,840 k-points): 22 s on 16 vCPUs (AMD EPYC).", "r²SCAN single point with electric field gradients (5 atoms, 1,944 k-points): 32 s on 4 vCPUs (AMD EPYC).", "r²SCAN single point (5 atoms, 864 k-points): 25 s on 4 vCPUs (AMD EPYC).", "Together these used 9.7 vCPU-minutes."]}}